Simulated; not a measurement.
{"formula": "LiCmPo2", "space_group": "R-3m", "property": "a calculation that gave no result", "of": {"calculation": "magnetocrystalline anisotropy", "settings": {"functional": "r2SCAN", "self-consistent": true}}, "method": {"name": "magnetocrystalline anisotropy, for the crystal as relaxed in r²SCAN+rVV10", "program": "dft"}, "notes": ["The remaining notes are on the crystal's structure and ground state.", "Nearly all the compounds of Cm and Po from which the hull is built are copies of like elements' compounds, so a missing competing phase is likelier than usual.", "The ground state's two gaps alone don't show whether spin–orbit coupling has inverted the bands.", "Without spin–orbit coupling, the gap in r²SCAN+rVV10 of a compound of Pb, Bi or Po can be far wider than the real one, as it is in PbTe and Bi₂Te₃.", "With spin–orbit coupling a gap in r²SCAN+rVV10 is usually too narrow, unless the bands are inverted, so it needn't be nearer the real one than the gap without.", "r²SCAN+rVV10 can choose the wrong magnetic order, or give one to a crystal that really has none."], "structure": {"cell": {"a": 4.491, "c": 21.646}, "sites": [["Li", "3a", 0, 0, 0], ["Cm", "3b", 0, 0, 0.5], ["Po", "6c", 0, 0, 0.254]], "relaxed_in": "r²SCAN+rVV10", "starting_structure": "a guess, made by putting other elements into another crystal's structure, with its cell estimated from like compounds, by learned potentials and a fit to DFT's volumes"}, "ground_state": {"method": "r²SCAN+rVV10", "program": "dft", "energy_above_hull_meV_per_atom": 0, "magnetic_order": "antiferromagnetic"}, "notes_on_the_results": {"notes": ["The anisotropy is not settled, since second variation fails for a 5f shell, and self-consistent runs alone aren't made for an order of so low a symmetry. The finest k-mesh has 36 points, with 142 empty bands and a smearing of 0.05 eV."]}, "run_times": {"this_calculation": ["r²SCAN single point with force-theorem magnetic anisotropy (8 atoms, 36 k-points, spin-polarised): 84 s on 4 vCPUs (Intel Xeon).", "pymatgen, Ewald sums of magnetic dipoles: 1 s on 4 vCPUs (AMD EPYC).", "Together these used 5.7 vCPU-minutes."]}}